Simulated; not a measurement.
{"formula": "PdPb2", "space_group": "I4/mcm", "property": "the elastic constants, and the bulk, shear and Young's moduli, in HSE06+D3", "method": {"name": "small strains in HSE06, starting from the crystal as relaxed in HSE06+D3", "program": "dft", "run_in": "HSE06+D3", "as_run": ["The DFT code strained the relaxed crystal in HSE06+D3. Its stresses are corrected for a coarse k-mesh by runs of r²SCAN+rVV10. r²SCAN+rVV10 has next to no gap there, so a second coarse mesh checks that correction."], "in_general": "The crystal is relaxed in HSE06, with D3 dispersion if its ground state is in HSE06+D3 or has layers, chains or molecules, and strained slightly along each independent direction, in its magnetic order. Each cell's atoms are relaxed on a coarse k-mesh, and r²SCAN's change of stress on a fine one corrects for that, except in magnetic, correlated or nearly gapless insulators. The moduli are Hill's means at 0 K. The DFT code relaxes the crystal and each strained cell's atoms, and gives the stresses. Our own scripts combine them and fit the constants.", "caveats": ["Those differ slightly, which adds to the error of any difference between the runs, and can by itself fail a check."]}, "notes": ["The DFT code strained the relaxed crystal in HSE06+D3. Its stresses are corrected for a coarse k-mesh by runs of r²SCAN+rVV10. r²SCAN+rVV10 has next to no gap there, so a second coarse mesh checks that correction."], "structure": {"cell": {"a": 6.716, "c": 5.848}, "sites": [["Pd", "4a", 0, 0, 0.25], ["Pb", "8h", 0.1622, 0.6622, 0]], "relaxed_in": "HSE06+D3", "starting_structure": "a measured one from the Crystallography Open Database"}, "values": {"bulk_modulus_in_HSE06+D3_in_GPa": 91, "shear_modulus_in_HSE06+D3_in_GPa": 28, "Young's_modulus_in_HSE06+D3_in_GPa": 76}, "notes_on_the_results": {"notes": ["Elastic constants in GPa (atoms relaxed under strains of about 2%, x along a and y in the plane of a and b): C₁₁ = 145, C₁₂ = 69.9, C₁₃ = 65.8, C₃₃ = 127, C₄₄ = 20.5, C₆₆ = 32.2.", "A polycrystal, by Hill's mean: bulk modulus 90.9 GPa, shear modulus 28.1 GPa, Young's modulus 76.3 GPa, Poisson's ratio 0.36.", "With 216 k-points on the coarse mesh in place of 125, the bulk and shear moduli are 90.6 and 27.1 GPa, and single strains' stiffnesses move by up to 9%.", "Held at HSE06+D3's lattice and not its own, and with its atoms relaxed, r²SCAN+rVV10 gives a bulk modulus of 104 GPa and a shear modulus of 28.4 GPa."], "on_the_method": {"caveats": ["With 216 k-points on the coarse mesh in place of 125, the bulk and shear moduli are 90.6 and 27.1 GPa, and single strains' stiffnesses move by up to 9%."]}}, "run_times": {"this_calculation": ["r²SCAN+rVV10 relaxation in a fixed cell for the elastic constants, 5 runs (6 atoms, 12×12×12 k-mesh): from 16 s (3 steps) to 76 s (5 steps) on 16 vCPUs, summing to 4.2 min.", "HSE06+D3 relaxation in a fixed cell for the elastic constants, 4 runs (6 atoms, 5×5×5 k-mesh, 3 steps): 75 s to 3.6 min each on 16 vCPUs (AMD EPYC), summing to 9.5 min.", "r²SCAN+rVV10 single point for the elastic constants, 8 runs (6 atoms): from 4 s (5×5×5 k-mesh) to 27 s (6×6×6 k-mesh) on 4 vCPUs, summing to 2.4 min.", "r²SCAN+rVV10 single point for the elastic constants, 4 runs (6 atoms, 12×12×12 k-mesh): 7 to 25 s each on 16 vCPUs, summing to 52 s.", "HSE06+D3 single point for the elastic constants, 4 runs (6 atoms, 6×6×6 k-mesh): 46 to 81 s each on 16 vCPUs (AMD EPYC), summing to 4.3 min.", "Together these used 5.2 vCPU-hours."]}}